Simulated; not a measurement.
{"formula": "CaMg(CO3)2", "space_group": "R-3", "property": "electric field gradients and quadrupole couplings", "method": {"name": "r²SCAN", "program": "dft", "known_error": "In our tests on 74 crystals, 83 quadrupole couplings of various elements lay typically 10% from the measured ones, and within 25% four times in five, though small ones can be far off."}, "notes": ["The gradients are for atoms at rest. Vzz is the tensor's principal value of largest size. A coupling is the size of eQVzz/h, for the isotope's tabulated quadrupole moment Q (Stone, IAEA, INDC(NDS)-0833, 2021).", "The remaining notes are on the crystal's structure and ground state.", "The gap in r²SCAN is typically 20 to 30% too narrow, by our tests."], "caution": "Some of these results are doubtful; see the notes after them.", "structure": {"cell": {"a": 4.81, "c": 15.938}, "sites": [["Ca", "3a", 0, 0, 0], ["Mg", "3b", 0, 0, 0.5], ["C", "6c", 0, 0, 0.2427], ["O", "18f", 0.0344, 0.2827, 0.2437]], "relaxed_in": "r²SCAN", "starting_structure": "a measured one from the Crystallography Open Database"}, "values": {"sites": {"Ca": {"Vzz_1e21_V_per_m2": -1.66, "asymmetry": 0.0, "isotope": "43Ca", "quadrupole_coupling_size_MHz": 1.63, "highest_NQR_line_MHz": 0.35}, "Mg": {"Vzz_1e21_V_per_m2": -0.189, "asymmetry": 0.0, "Vzz_axis": "along c", "isotope": "25Mg", "quadrupole_coupling_size_MHz": 0.91, "highest_NQR_line_MHz": 0.273}, "C": {"Vzz_1e21_V_per_m2": 3.16, "asymmetry": 0.0}, "O": {"Vzz_1e21_V_per_m2": 12.3, "asymmetry": 0.93, "isotope": "17O", "quadrupole_coupling_size_MHz": 7.64, "highest_NQR_line_MHz": 2.04}}}, "measured": ["The measured quadrupole coupling of its Mg atoms is 0.9 MHz, for ²⁵Mg, by magic-angle-spinning NMR (MacKenzie and Meinhold, American Mineralogist, 1994)."], "ground_state": {"method": "r²SCAN", "program": "dft", "energy_above_hull_meV_per_atom": 0, "magnetic_order": "none"}, "notes_on_the_results": {"notes": ["Where the asymmetry is near 1, Vzz's sign and axis say little."]}, "run_times": {"this_property": ["r²SCAN single point with electric field gradients (10 atoms, 432 k-points): 9 s on 4 vCPUs (Intel Xeon)."]}}